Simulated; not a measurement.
{"formula": "Zn2I3Br", "space_group": "Pmm2", "property": "effective masses", "method": {"name": "r²SCAN+rVV10 without spin–orbit coupling or phonons, as the bare bands' conductivity masses, averaged over each edge's carriers at 300 K", "program": "The DFT code and BoltzTraP2 26.3.1", "known_error": "In our tests against HSE06 with spin–orbit coupling, r²SCAN's mean masses were 8% off for the electrons of 12 semiconductors and 13% off for the holes of nine, which were mostly too light."}, "notes": ["The layers lie in the ab plane.", "A carrier's mass is the harmonic mean over directions.", "The distance to the next band is the least at one k-point, among the states within 0.1 eV of the edge.", "Spin–orbit coupling on its heavy atoms can change the masses markedly.", "Coordinates of k are in the reciprocal axes of the conventional cell.", "The remaining notes are on the crystal's structure and ground state.", "The gap of a halide in r²SCAN+rVV10 is typically 25 to 35% too narrow, by our tests.", "With spin–orbit coupling a gap in r²SCAN+rVV10 is usually too narrow, so it needn't be nearer the real one than the gap without."], "caution": "Some of these results are doubtful; see the notes after them.", "values": {"electron_mass_mₑ": 0.29, "electron_masses_by_direction_mₑ": {"along b": 0.27, "along a": 0.27, "along c": 0.32}, "electron_mass_within_layers_mₑ": 0.27, "electron_density_of_states_mass_mₑ": 0.28, "effective_density_of_conduction_states_at_300_K_per_cm3": 3.7e+18, "conduction_bottom_at": "Γ", "distance_to_the_next_conduction_band_eV": 0.99, "hole_mass_mₑ": 1.1, "hole_masses_by_direction_mₑ": {"along a": 0.4, "along b": 10, "along c": 16}, "hole_mass_within_layers_mₑ": 0.77, "hole_density_of_states_mass_mₑ": 4.6, "effective_density_of_valence_states_at_300_K_per_cm3": 2.5e+20, "valence_top_at": "near k = (0, 0.26, 0)", "distance_to_the_next_valence_band_eV": 0.08}, "structure": {"cell": {"a": 4.05, "b": 4.123, "c": 12.13}, "sites": [["Zn", "1a", 0, 0, 0], ["Zn", "1d", 0.5, 0.5, 0.4823], ["I", "1b", 0, 0.5, 0.3473], ["I", "1b", 0, 0.5, 0.8684], ["I", "1c", 0.5, 0, 0.6154], ["Br", "1c", 0.5, 0, 0.1148]], "relaxed_in": "r²SCAN+rVV10", "starting_structure": "a calculated one from the Open Quantum Materials Database"}, "ground_state": {"method": "r²SCAN+rVV10", "program": "dft", "energy_above_hull_meV_per_atom": 11, "magnetic_order": "none"}, "notes_on_the_results": {"notes": ["With spin–orbit coupling the valence top is at Γ, so the holes' masses may differ from these."]}, "run_times": {"this_property": ["r²SCAN+rVV10 single point with band energies, 2 runs (6 atoms, 50 k-points): 19 s (bands at 1 k-point) and 20 s (bands at 60 k-points) on 4 vCPUs (Intel Xeon).", "r²SCAN+rVV10 single point with band energies, 5 runs (6 atoms, 50 k-points): from 12 s (bands at 208 k-points) to 23 s (bands at 320 k-points) on 16 vCPUs (Intel Xeon), summing to 80 s.", "BoltzTraP2, band interpolation and Boltzmann transport (6 atoms, 4 bands, 743 irreducible k-points): 22 s on 4 vCPUs (Intel Xeon).", "Together these used 25 vCPU-minutes."]}}